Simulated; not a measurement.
{"formula": "Ti3CoNi2", "space_group": "P-3m1", "property": "magnetic moments under pressure", "method": {"name": "r²SCAN, from cells of slightly less and more volume with the shape and atoms relaxed, at 0 K", "program": "dft", "known_error": "In our tests of r²SCAN on three strongly magnetic metals, the net moment's fall with pressure was within 12% of the measured one in two of them, but three times too small in YFe₂, and in 29 crystals whose d ln m/d ln V was 1 or more, another meta-GGA found no magnetic order in half, and typically differed by a factor of two in the rest."}, "notes": ["The remaining notes are on the crystal's structure and ground state.", "r²SCAN puts the magnetic metals Cr, Fe and Co too low in energy beside many of their compounds, so one that has been made can seem unstable, most of all where that element is among its competing phases.", "r²SCAN can give a metal moments that are too large, or that the real one lacks, and can choose the wrong order."], "caution": "Some of these results are doubtful; see the notes after them.", "structure": {"cell": {"a": 4.237, "c": 10.372}, "sites": [["Ti", "2c", 0, 0, 0.2484], ["Ti", "2d", "1/3", "2/3", 0.0849], ["Ti", "2d", "1/3", "2/3", 0.5872], ["Co", "2d", "1/3", "2/3", 0.8353], ["Ni", "1a", 0, 0, 0], ["Ni", "1b", 0, 0, 0.5], ["Ni", "2d", "1/3", "2/3", 0.3394]], "relaxed_in": "r²SCAN", "starting_structure": "a calculated one from the Alexandria database"}, "values": {"log_moment_slope_with_log_volume": 2.81, "hydrostatic_bulk_modulus_GPa": 158}, "ground_state": {"method": "r²SCAN", "program": "dft", "energy_above_hull_meV_per_atom": 59, "magnetic_order": "ferrimagnetic"}, "notes_on_the_results": {"notes": ["With 2% less and more volume (steps of 0.02 in ln V), and the shape and atoms relaxed, in the same magnetic order, the pressure changes by +3.28 and −3.06 GPa, which is a bulk modulus of 158 GPa. Each 1% of volume changes a by 0.34% and c by 0.32%.", "The integral of the spin density's size, which is 0.73 μB per atom, changes by −6.32% when squeezed and by +4.91% when stretched, so d ln m/d ln V is 2.81. The net moment changes by −0.176 and +0.124 μB per formula unit.", "Its elastic constants didn't settle whether the structure is mechanically stable, and these results are for it with its symmetry kept."]}, "run_times": {"this_property": ["r²SCAN relaxation in a fixed cell, 7 runs (12 atoms, 576 k-points, spin-polarised): from 39 s (1 step) to 88 s (4 steps) on 16 vCPUs (Intel Xeon), summing to 7.2 min."]}}